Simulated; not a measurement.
{"formula": "LaSc2Fe", "space_group": "P4/mmm", "property": "relaxed structure and formation energy", "method": {"name": "r²SCAN", "program": "dft", "known_error": "On magnetic metals in our tests, it missed measured formation enthalpies by 0.08 eV per atom and volumes by 2% on average. Its competing phases and elements may have used any of our builds. Put on one zero, their energies agreed within 0.13 meV per atom in nine of ten, but about one magnetic run in fifty ended in another state."}, "notes": ["A learned potential took the relaxation's first steps, and DFT finished it. No distortion of lower symmetry was looked for, except any that an order of spins or orbitals brings, so the crystal may be unstable against one.", "The hull is built from a list of measured and predicted phases of these elements, in the same method. Most of those were relaxed by a learned potential and then loosely by DFT, which in a few left the potential's cell as it was.", "In our tests the cohesive energies of 22 transition metals missed by 0.4 eV per atom on average, and a compound carries its elements' errors in proportion.", "The states at the Fermi level are averaged over about 0.1 eV.", "Our list of phases has no other structure of this formula, so none was compared.", "r²SCAN puts the magnetic metals Cr, Fe and Co too low in energy beside many of their compounds, so one that has been made can seem unstable, most of all where that element is among its competing phases. In our tests, the formation energies of CoSb, Co₂P, Zr₂Co, HfCo₂, FeGe, FeSi and Cr₃Si lay about 0.1 to 0.2 eV per atom above measured ones, but those of Pt's alloys with Cr or Fe (CrPt₃, FePt, FePt₃ and Fe₃Pt) lay about as far below.", "r²SCAN can give a metal moments that are too large, or that the real one lacks, and can choose the wrong order."], "caution": "Some of these results are doubtful; see the notes after them.", "structure": {"cell": {"a": 3.28, "c": 8.788}, "sites": [["La", "1a", 0, 0, 0], ["Sc", "2h", 0.5, 0.5, 0.3274], ["Fe", "1b", 0, 0, 0.5]], "relaxed_in": "r²SCAN", "before_relaxation": {"source": "a calculated one from the Alexandria database", "space_group": "P4/mmm", "cell": {"a": 3.201, "c": 8.822}, "sites": [["La", "1a", 0, 0, 0], ["Sc", "2h", 0.5, 0.5, 0.3328], ["Fe", "1b", 0, 0, 0.5]]}}, "values": {"formation_energy_eV_per_atom": 0.079, "energy_above_hull_meV_per_atom": 141, "cohesive_energy_eV_per_atom": 4.08, "band_gap_eV": 0.0, "states_at_fermi_level_per_eV_per_atom": 1.29, "unenhanced_sommerfeld_coefficient_mJ_per_K2_per_mol_of_atoms": 3.03, "density_g_per_cm3": 5.0, "volume_Å3_per_atom": 23.64, "magnetic_order": "ferromagnetic", "kind_of_order_is_decided_in_this_method": false, "net_moment_μB_per_formula_unit": 0.6, "dimensions_of_bonding": 3, "is_polar": false, "nearest_neighbours_Å": {"Sc–Fe": 2.77, "La–La": 3.28}, "neighbours": {"La": "4 La at 3.28 Å and 8 Sc at 3.70 Å [distorted cuboctahedron]", "Sc": "4 Fe at 2.77 Å, 5 Sc (1 at 3.03 and 4 at 3.28 Å) and 4 La at 3.70 Å", "Fe": "8 Sc at 2.77 Å [cube]"}, "shortest_distances_of_other_pairs_Å": {"Fe–Fe": 3.28}, "lowest_mixture_of_other_formulas": [{"formula": "ScFe2", "space_group": "Fd-3m", "share_of_atoms": 0.375, "formation_energy_eV_per_atom": -0.164, "structure_is_from": "the Materials Project"}, {"formula": "Sc", "share_of_atoms": 0.375}, {"formula": "La", "share_of_atoms": 0.25}], "energy_above_that_mixture_meV_per_atom": 141}, "notes_on_the_results": {"notes": ["The formation energy is relative to double hcp La, hcp Sc (ferromagnetic in r²SCAN, unlike the real metal; the moments lower that metal by about 40 meV per Sc atom) and ferromagnetic bcc Fe.", "The magnetic order is undecided, since the lowest states are too close to rank with confidence."]}, "run_times": {"relaxation_and_ground_state": ["The learned potential PET-OMat, first guess at the structure, which DFT may not use (4 atoms): 12 s on 4 vCPUs (AMD EPYC).", "r²SCAN single point, 5 runs (spin-polarised): from 9 s (4 atoms, 100 k-points) to 23 s (8 atoms, 192 k-points, light settings) on 4 vCPUs (AMD EPYC), summing to 85 s.", "r²SCAN relaxation, 2 runs (4 atoms, 384 k-points, 6 steps): 12 s and 22 s (spin-polarised) on 4 vCPUs (AMD EPYC).", "r²SCAN relaxation, 7 runs (spin-polarised): from 12 s (8 atoms, 256 k-points, 4 steps) to 84 s (16 atoms, 108 k-points, 9 steps) on 16 vCPUs, summing to 3.9 min.", "r²SCAN single point, 11 runs (light settings): from 7 s (4 atoms, 432 k-points) to 32 s (8 atoms, 288 k-points, spin-polarised) on 4 vCPUs (AMD EPYC), summing to 3.2 min.", "r²SCAN single point, 3 runs (spin-polarised): from 17 s (16 atoms, 108 k-points, light settings) to 23 s (8 atoms, 1,156 k-points) on 16 vCPUs (AMD EPYC), summing to 61 s.", "r²SCAN single point with band energies (4 atoms, 2,312 k-points, bands at 234 k-points, spin-polarised): 13 s on 16 vCPUs (AMD EPYC).", "Together these used 1.7 vCPU-hours."]}}